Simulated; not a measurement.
{"formula": "Cu2(OH)3Cl", "space_group": "Pnma", "property": "magnetic ordering temperature, exchange couplings and magnons", "method": {"name": "r²SCAN+U (U = 3 eV on Cu) fit to collinear orders' energies, with a classical Monte Carlo", "program": "The DFT code and UppASD 6.0.2", "known_error": "Our tests had too few crystals with such spins to give its error."}, "notes": ["These values belong to the calculated collinear order, which may well not be the real one, and another order would have others.", "The couplings are from the energies of collinear orders, with the relaxed crystal held. 23 runs were made, in cells of up to 72 atoms. The k-meshes have 12 to 24 points. The order's distortion, which is averaged out of the structure, is left out of these runs too. It lowers the calculated order, so the model can understate that order's stability and its ordering temperature.", "Without a U, this fit gave KCuF₃ five times its measured temperature, so with spins on Cu its temperatures may be far too high.", "The model leaves out anisotropy, which can hold a collinear order against a small gain.", "The Curie–Weiss temperature is much rougher than an ordering temperature, and can have the wrong sign where couplings compete.", "A coupling's neighbours are the number of such pairs that an atom of its first site has, on average.", "With the same couplings, quantum spins S would have mean-field and Curie–Weiss temperatures (S + 1)/S times as large as these classical ones.", "With a U the couplings and magnons may still be too strong. Classical spins order too low, which can hide that in the temperature.", "An element's sites are numbered as they come in the structure.", "The remaining notes are on the crystal's structure and ground state.", "In our tests on ten oxides and oxychlorides of divalent Cu, the gap in r²SCAN with a U missed measured ones by 0.4 eV on average, and was from 1.0 too narrow to 0.4 too wide.", "r²SCAN+U can choose the wrong magnetic order, or give one to a crystal that really has none."], "caution": "Some of these results are doubtful; see the notes after them.", "values": {"curie_temperature_K": null, "mean_field_temperature_K": null, "curie_weiss_temperature_K": -69, "model_keeps_the_order": false, "magnon_bandwidth_meV": null, "mean_spins_with_what_they_induce_μB": {"Cu1": 1.0, "Cu2": 1.0}, "chief_couplings": [{"pair": "Cu2–Cu2", "distance_Å": 3.01, "neighbours": 2, "spins": "half opposed", "J_meV": -0.39}, {"pair": "Cu2–Cu2", "distance_Å": 5.76, "neighbours": 4, "spins": "half opposed", "J_meV": 0.09}, {"pair": "Cu2–Cu2", "distance_Å": 6.01, "neighbours": 2, "spins": "parallel", "J_meV": -0.7}, {"pair": "Cu2–Cu2", "distance_Å": 6.21, "neighbours": 2, "spins": "half opposed", "J_meV": 0.08}, {"pair": "Cu1–Cu2", "distance_Å": 3.1, "neighbours": 2, "spins": "half opposed", "J_meV": 0.7}, {"pair": "Cu1–Cu2", "distance_Å": 3.38, "neighbours": 2, "spins": "half opposed", "J_meV": -3.7}, {"pair": "Cu1–Cu2", "distance_Å": 5.77, "neighbours": 2, "spins": "half opposed", "J_meV": -0.08}, {"pair": "Cu1–Cu1", "distance_Å": 3.44, "neighbours": 2, "spins": "opposed", "J_meV": -11.0}, {"pair": "Cu1–Cu1", "distance_Å": 6.01, "neighbours": 2, "spins": "parallel", "J_meV": 0.11}]}, "structure": {"cell": {"a": 6.015, "b": 6.884, "c": 9.101}, "sites": [["Cu", "4a", 0, 0, 0], ["Cu", "4c", 0.1866, 0.25, 0.2557], ["O", "4c", 0.1491, 0.25, 0.9982], ["O", "8d", 0.0627, 0.5657, 0.7887], ["H", "4c", 0.2987, 0.25, 0.9578], ["H", "8d", 0.0768, 0.0473, 0.7244], ["Cl", "4c", 0.1465, 0.25, 0.5586]], "relaxed_in": "r²SCAN+U (U = 3 eV on Cu)", "starting_structure": "a measured one from the Crystallography Open Database"}, "measured": ["The measured magnetic order is antiferromagnetic, on a mineral crystal, at low temperature (quoted by Zhao et al., arXiv:1904.03798, 2019).", "The measured Néel temperature is 9 K, on a mineral crystal (quoted by Zhao et al., arXiv:1904.03798, 2019).", "A real order can be non-collinear, or repeat over a longer distance than any of the few arrangements that are calculated."], "ground_state": {"method": "r²SCAN+U", "program": "dft", "energy_above_hull_meV_per_atom": 0, "magnetic_order": "ferrimagnetic", "kind_of_order_is_decided_in_this_method": false}, "notes_on_the_results": {"notes": ["They are fitted to E = −Σ J e·e over pairs of unit vectors, so a positive J favours parallel spins. There are 16 couplings, out to 6.4 Å, which take in those of longer bonds. Of the couplings, 7 are too small to tell from none, and taken as none. The fit misses the energies by 0.03 meV per spin, where those energies span 16 meV per spin. One of the orders lies 0.64 meV per spin below the calculated order.", "All of one atom's couplings add up to: Cu1 +22.2, Cu2 −1.32 meV. In such a sum each counts as positive where it favours this order. In the model, parallel spins lie 14 meV per spin above this order, with the structure held.", "Cooled in UppASD, the model ends in a spiral or canted state, 1.1 meV per spin below this order. That gain is 16.9% of the cooled state's energy. In that state the Cu1–Cu2 pairs at 3.38 Å that are parallel in this order have a mean cosine of −0.08, and the Cu1–Cu2 pairs at 3.38 Å that are opposed in this order have a mean cosine of −0.24.", "In a classical Monte Carlo (UppASD) the cooled state orders at 5.5 K, against 86 K in mean field. Since that state isn't the collinear order that was calculated, neither of its temperatures is given as a value. In a ferrimagnet the Curie–Weiss temperature describes only the susceptibility far above the transition, and says little about the transition itself.", "The remaining notes are on the crystal's structure and ground state.", "The magnetic order is undecided, since the lowest states are too close to rank with confidence.", "The gap depends on the order: in r²SCAN+U and on the same k-points, another state, with opposed spins and no net moment, has a gap that is 0.09 eV wider.", "In its magnetic order, a distortion shifts atoms by up to 0.01 Å, which is averaged out in the structure that is given."]}, "run_times": {"this_property": ["r²SCAN+U single point, 21 runs (spin-polarised): from 8 s (36 atoms, 24 k-points) to 61 s (72 atoms, 16 k-points) on 16 vCPUs, summing to 12 min.", "r²SCAN+U single point, 2 runs (36 atoms, 24 k-points, spin-polarised): 38 to 39 s each on 4 vCPUs (Intel Xeon).", "UppASD, classical Heisenberg Monte Carlo temperature scan with the model's ground state (8 spins and 52 couplings per cell, supercells of some thousands of spins): 32 s on 16 vCPUs (AMD EPYC).", "Together these used 3.4 vCPU-hours."]}}